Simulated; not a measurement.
{"material": "amorphous Si₅₅Ca₃₆Mg₉ oxide", "nominal_atomic_percent": {"Ca": 14.12, "Mg": 3.53, "O": 60.78, "Si": 21.57}, "how_its_cells_were_made": "The learned potential PET-MAD-S 1.6 cooled 6 melts of about 100 atoms (starting temperature 3500 to 4100 K) at 76 to 91 K/ps, with its pressure corrected to DFT's, to 45% of their starting temperature, and then to 300 K in a few ps. VASP, in r²SCAN+rVV10 without spin, then relaxed each glass's atoms and volume at 0 K. Springs kept the hot anions from pairing. So fast a quench leaves more disorder than a real glass has, and the composition may really crystallise or unmix.", "cell": "Number 1 of 6. One cell's values scatter about the glass's.", "atoms_in_the_cell": {"Ca": 14, "Mg": 4, "O": 62, "Si": 22}, "structure": {"method": "A learned potential's quench, last relaxed in r²SCAN+rVV10 by our DFT code.", "cubic_cell_side_angstrom": 11.095, "positions_angstrom": {"Ca": [[8.71, 4.54, 4.84], [7.47, 1.87, 2.95], [2.91, 5.13, 2.8], [0.4, 5.97, 10.77], [5.48, 6.22, 10.7], [7.58, 10.34, 5.95], [5.47, 7.75, 4.38], [10.43, 6.77, 7.63], [9.47, 9.79, 2.4], [10.92, 3.8, 2.09], [1.29, 10.5, 4.49], [10.19, 0.82, 7.39], [5.4, 2.78, 5.97], [0.43, 6.71, 3.96]], "Mg": [[4.55, 8.45, 8.39], [4.72, 0.08, 7.84], [3.64, 1.76, 3.44], [6.87, 6.45, 7.59]], "O": [[8.4, 10.82, 8.05], [9.72, 5.66, 2.67], [5.01, 6.01, 2.98], [8.83, 7.63, 0.98], [9.77, 6.69, 5.36], [7.62, 11.02, 1.71], [7.38, 7.74, 6.05], [3.26, 9.92, 7.87], [7.6, 3.1, 6.5], [0.65, 8.86, 3.03], [5.59, 3.37, 10.03], [8.16, 9.25, 10.19], [3.14, 3.05, 4.82], [6.02, 9.87, 4.17], [2.88, 2.7, 2.05], [3.63, 4.4, 8.74], [5.33, 4.95, 6.62], [0.9, 2.08, 0.52], [6.83, 0.32, 10.23], [9.91, 4.33, 0.11], [5.64, 1.53, 1.05], [10.03, 3.26, 7.32], [5.51, 0.34, 6.14], [0.65, 1.9, 4.88], [7.85, 7.19, 3.52], [8.52, 5.4, 7.34], [8.18, 3.54, 9.19], [6.04, 9.73, 8.45], [7.38, 6.8, 9.78], [3.05, 8.81, 1.7], [9.13, 9.19, 4.61], [1.88, 4.48, 0.57], [4.45, 1.96, 8.08], [3.22, 2.42, 10.44], [7.19, 5.75, 1.51], [1.13, 8.96, 8.89], [2.83, 6.08, 7.03], [9.98, 7.33, 9.7], [4.32, 8.04, 6.26], [2.68, 6.86, 4.45], [1.37, 6.7, 1.79], [6.87, 4.07, 3.59], [1.63, 8.29, 6.4], [9.27, 0.86, 5.35], [0.65, 2.34, 8.94], [0.98, 4.41, 4.1], [4.23, 8.11, 10.47], [2.76, 10.29, 10.69], [0.32, 0.01, 10.05], [7.65, 3.03, 0.6], [9.53, 2.78, 3.57], [5.06, 6.56, 8.5], [3.48, 11.04, 4.26], [1.42, 3.59, 6.7], [5.19, 10.09, 0.83], [5.33, 4.09, 1.34], [0.39, 5.08, 8.65], [10.68, 0.39, 3.12], [0.73, 8.86, 0.4], [9.64, 1.82, 10.46], [5.51, 1.45, 3.9], [0.87, 10.7, 6.8]], "Si": [[8.58, 7.69, 10.37], [0.42, 3.67, 7.96], [6.11, 4.98, 2.52], [2.92, 7.32, 5.96], [8.48, 3.81, 7.62], [8.59, 7.73, 4.95], [3.86, 9.31, 0.36], [8.88, 3.27, 10.62], [0.13, 1.59, 10.29], [5.09, 11.09, 4.6], [1.49, 8.3, 1.78], [6.4, 0.08, 0.7], [8.48, 6.52, 2.13], [7.39, 10.28, 9.18], [4.18, 2.97, 9.26], [2.32, 2.95, 0.59], [1.58, 3.28, 5.11], [1.25, 9.8, 10.28], [10.25, 1.47, 4.23], [6.03, 2.95, 0.41], [1.76, 9.57, 7.48], [4.21, 5.46, 7.64]]}}, "density": {"method": "The volume that VASP's r²SCAN+rVV10 gave after the learned potential's quench.", "known_error": "It was 4% from the measured density (root mean square) in 45 oxide glasses and dense films.", "g_per_cm3": 2.76}, "thermal_conductivity": {"method": "Calculated by the harmonic theory of Allen and Feldman, in r²SCAN+rVV10 without spin, by our plane-wave PAW DFT code. That relaxed the cell's atoms again at its volume, to 0.003 eV/Å, and found its force constants by perturbation theory, at 500 eV and Γ. They were interpolated to 4×4×4 wavevectors, with the long-ranged forces of the Born charges. A mode's diffusivity sums its couplings to the others by the heat flux, and we gave that sum's delta function a Gaussian's standard deviation of 1.3 meV, which is four spacings of the lower half of the modes. The modes have Bose–Einstein statistics, and the structure is frozen at every temperature. Anharmonicity, the long free paths of sound waves, any electrons' heat and a film's interfaces are left out.", "known_error": "It usually reads low, and it failed its check on films. For about 55 bulk oxide glasses at room temperature, it gave a median 0.8 of the measured value, and 0.65 to 1.1 for eight in ten. About a quarter of those were measured as diffusivities, which we multiplied by our own heat capacities. For 19 oxide and nitride films the median was 0.8 too, but that range was 0.5 to 1.6, and it predicted the changes between one laboratory's films no better than assuming none. In–Zn and In–Ga–Zn oxides read 0.45 to 0.75, and no oxide of Hf or Zr could be checked. Other temperatures are nearly unchecked, and the cold values can be much lower still, as Si₃N₄'s was at 100 K.", "cautions": ["Some of these results are doubtful; see the notes after them."], "at_300_k_w_per_m_k": 0.874, "along_x_y_and_z_at_300_k_w_per_m_k": [0.843, 0.883, 0.895], "by_temperature_w_per_m_k": {"100 K": 0.488, "150 K": 0.65, "200 K": 0.753, "250 K": 0.823, "300 K": 0.874, "400 K": 0.941, "500 K": 0.983, "600 K": 1.01}, "notes_on_the_results": {"cautions": ["In this cell, some interpolated modes away from Γ are imaginary, and are left out."]}}, "dielectric_response": {"method": "Perturbation theory in r²SCAN+rVV10 by our DFT code, on a shifted 2×2×2 mesh, with the ions' part from the harmonic modes at Γ. One soft mode can dominate that part in a cell.", "known_error": "These weren't themselves checked against measurements. In 356 oxide cells both constants were a median 2% above those of a method in VASP, whose static constant erred by about 25% against measured oxides. That one was 1.6 to 1.8 times too high for five of nine films with much La or Zr, and only 0.4 to 0.6 of the four highest measured constants, those of Nb₂O₅, SrTa₂O₆, LaLuO₃ and a bismuth borate.", "electronic_dielectric_constant": 2.61, "static_dielectric_constant": 7.79, "mean_born_charges_e": {"Ca": 2.35, "Mg": 1.98, "O": -1.75, "Si": 3.06}}, "run_times": ["r²SCAN+rVV10 relaxation, perturbation theory with a field and Allen–Feldman sums in our DFT code (102 atoms): 520 s on 16 vCPUs (Intel Xeon)."]}